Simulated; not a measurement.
{"formula": "MnTi2NbO8", "space_group": "Cmmm", "property": "refractive index and optical absorption", "method": {"name": "r²SCAN+U by independent particles, moved to HSE06's gap, without excitons, local fields, phonons or spin–orbit coupling", "program": "our DFT code", "known_error": "We have no test on magnets, and in our tests on 54 other crystals with direct gaps over 1.2 eV, it missed the refractive index measured below the gap by 3% on average."}, "notes": ["In a magnet one shift for all transitions is crude, and those within an ion's own shell, which colour many such crystals, are missing.", "The onsets share the error of HSE06's gap. In our tests on 44 magnetic insulators of 3d metals, HSE06 missed the measured gap, mostly an edge of absorption, by 0.7 eV on average, and was usually too wide.", "The remaining notes are on the crystal's structure and ground state.", "In our tests on oxides, the gap in r²SCAN with a U missed measured ones by 0.5 eV on average, and was about as often too wide as too narrow.", "r²SCAN+U can choose the wrong magnetic order, or give one to a crystal that really has none."], "structure": {"cell": {"a": 6.571, "b": 6.671, "c": 5.94}, "sites": [["Mn", "2a", 0, 0, 0], ["Ti", "4l", 0, 0.5, 0.2397], ["Nb", "2d", 0, 0, 0.5], ["O", "4i", 0, 0.3151, 0], ["O", "4j", 0, 0.3041, 0.5], ["O", "8o", 0.1953, 0, 0.2485]], "relaxed_in": "r²SCAN+U (U = 1.7 eV on Mn and 1.4 eV on Ti)", "starting_structure": "a calculated one from the Alexandria database"}, "values": {"refractive_index_at_long_wavelengths": 2.36, "electronic_permittivity": 5.58, "refractive_index_at_589_nm": 2.47, "refractive_index_at_589_nm_by_polarisation": {"along a": 2.36, "along b": 2.4, "along c": 2.64}, "birefringence_at_long_wavelengths": 0.248, "birefringence_at_589_nm": 0.281, "abbe_number": 16, "onset_of_direct_absorption_at_1_per_μm_eV": 3.51, "onset_above_band_gap_eV": 0.79, "onset_of_direct_absorption_at_10_per_μm_eV": 3.77, "direct_absorption_at_589_nm_per_μm": 0, "efficiency_of_an_ideal_solar_cell_0.5_μm_thick_by_direct_absorption_percent": 2.2}, "ground_state": {"method": "r²SCAN+U", "program": "our DFT code", "energy_above_hull_meV_per_atom": 21, "magnetic_order": "antiferromagnetic"}, "repeats": [{"of": "an absorption spectrum", "report": ["Optical spectrum by independent particles, in VASP with r²SCAN+U, on the structure that r²SCAN+U relaxed in our DFT code, without excitons, local fields, phonons or spin–orbit coupling. It takes from our DFT code what the highest bands add to ε₁. VASP's own direct gap at our DFT code's k-point is 1.55 eV, against 1.49 in our DFT code. VASP's spectrum is moved to the first run's gaps in HSE06, which weren't repeated here.", "It gives: Kane energy of the transition across the least direct gap, 0.00 eV; photon energy at which absorption reaches 1 per μm, 3.45 eV; height of the onset of absorption above the band gap, 0.73 eV; absorption coefficient at 589 nm, 0.00 per μm; refractive index at 589 nm, 2.48; birefringence at 589 nm, 0.283; electronic permittivity by independent particles, 5.62; Abbe number, 15.7; long-wave birefringence by independent particles, 0.249; limiting solar efficiency of a film 500 nm thick, 2.2%."]}], "notes_on_the_results": {"notes": ["Every transition is moved up by 1.30 eV, which makes the least direct gap 2.79 eV, as in HSE06. The band gap in HSE06 is 2.72 eV, and without phonons nothing is absorbed between the two.", "The transition across r²SCAN+U's least direct gap is forbidden or nearly so: its Kane energy 2|p|²/m is under 0.01 eV. The first transition at that point whose mean Kane energy is 1 eV or more lies 2.42 eV higher.", "Direct absorption that is under 1 per μm, but can still matter in a thick piece, begins at the least direct gap of 2.79 eV.", "Some polarisation reaches 1 per μm at 2.81 eV, and each has done so by 3.48 eV. But they don't all reach it at once until 3.72 eV. By axis, it is first reached at 2.81 eV along a, 3.48 eV along b and 3.47 eV along c.", "Up to 10 eV, the mean ε₂, smoothed, has peaks of 3.0 at 4.0 eV, 8.0 at 5.4 eV, 7.6 at 6.4 eV and 6.5 at 9.4 eV.", "Sunlight (AM1.5G) offers 3.8 mA/cm² above the band gap of 2.72 eV, of which a film 500 nm thick on a mirror, with no reflection at its front, absorbs 1.0 by direct transitions. With only the radiative loss of a perfect absorber with that gap, a film's efficiency would be 2.2%."]}, "run_times": {"this_property": ["Our DFT code, HSE06 single point with band energies (24 atoms, 30 k-points, bands at 10 k-points, spin-polarised): 1.7 min on 16 vCPUs (AMD EPYC).", "Our DFT code, r²SCAN+U single point with independent-particle optics, 2 runs (24 atoms, 144 k-points, spin-polarised): 30 s (1 k-point for the optics, 70 empty bands) and 15 min (102 empty bands) on 16 vCPUs (AMD EPYC).", "Together these used 4.5 vCPU-hours."]}}